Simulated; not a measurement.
{"material": "amorphous Ti₃₃Pb₂₈Nb₂₀Si₁₉ oxide", "nominal_atomic_percent": {"Nb": 7.09, "O": 64.54, "Pb": 9.93, "Si": 6.74, "Ti": 11.7}, "how_its_cells_were_made": "The learned potential PET-MAD-S 1.6 cooled 6 melts of about 100 atoms (starting temperature 3500 to 4100 K) at 77 to 90 K/ps, with its pressure corrected to DFT's, to 45% of their starting temperature, and then to 300 K in a few ps. VASP, in r²SCAN+rVV10 without spin, then relaxed each glass's atoms and volume at 0 K. Springs kept the hot anions from pairing. So fast a quench leaves more disorder than a real glass has, and the composition may really crystallise or unmix.", "cell": "Number 2 of 6. One cell's values scatter about the glass's.", "atoms_in_the_cell": {"Nb": 6, "O": 63, "Pb": 10, "Si": 7, "Ti": 12}, "structure": {"method": "A learned potential's quench, last relaxed in r²SCAN+rVV10 by our DFT code.", "cubic_cell_side_angstrom": 11.186, "positions_angstrom": {"Nb": [[5.8, 8.42, 9.41], [11.18, 9.67, 10.46], [10.05, 3.21, 7.67], [2.62, 0.22, 1.87], [10.8, 5.28, 2.82], [6.03, 7.69, 4.44]], "O": [[5.27, 9.77, 4.02], [9.65, 1.52, 8.05], [10.66, 0.09, 11.06], [3.93, 3.79, 10.86], [1.43, 9.98, 9.02], [1.31, 6.47, 2.77], [1.8, 5.93, 8.92], [0.34, 4.81, 4.57], [4.52, 1.09, 10.23], [6.67, 3.38, 6.12], [1.04, 8.56, 0.44], [11.04, 3.62, 2.12], [8.6, 5.16, 11.05], [8.47, 4.12, 8.59], [4.65, 2.65, 4.1], [10.53, 6.69, 9.62], [2.35, 1.38, 8.75], [0.93, 0.61, 2.49], [5.74, 8.25, 6.33], [6.0, 0.33, 6.32], [9.39, 3.63, 5.92], [10.86, 5.54, 7.31], [7.04, 9.96, 2.12], [10.47, 9.78, 5.73], [3.92, 7.63, 4.42], [6.21, 5.78, 4.64], [10.51, 6.43, 1.3], [4.62, 11.09, 1.77], [6.75, 9.68, 8.15], [2.58, 9.48, 2.44], [3.68, 4.79, 2.02], [6.48, 0.94, 3.34], [0.7, 3.09, 7.1], [2.32, 10.99, 0.04], [10.6, 8.89, 2.7], [9.12, 5.25, 3.77], [5.42, 2.81, 1.62], [3.82, 1.58, 6.33], [5.74, 7.57, 2.54], [9.57, 8.76, 10.85], [6.53, 1.78, 8.58], [10.5, 7.23, 5.07], [1.45, 8.68, 4.42], [6.58, 3.83, 10.33], [5.5, 7.21, 11.14], [8.94, 2.49, 10.73], [4.33, 10.01, 8.65], [4.6, 3.26, 8.09], [0.89, 8.36, 6.95], [2.09, 2.53, 4.86], [7.24, 7.26, 8.99], [7.16, 3.47, 3.42], [2.88, 2.19, 1.62], [8.26, 5.86, 6.21], [6.27, 9.57, 10.8], [1.02, 0.42, 6.59], [3.24, 0.3, 3.98], [4.24, 7.34, 8.96], [7.74, 8.42, 4.49], [3.49, 9.72, 6.14], [10.11, 9.92, 8.59], [7.96, 7.36, 1.08], [11.0, 4.06, 9.35]], "Pb": [[9.03, 10.12, 3.64], [0.07, 2.38, 11.18], [3.19, 6.37, 10.88], [6.57, 5.38, 1.3], [0.06, 2.03, 4.06], [8.2, 0.34, 9.6], [6.56, 5.32, 7.87], [8.41, 8.35, 7.16], [2.89, 7.08, 7.21], [2.94, 5.41, 4.03]], "Si": [[0.23, 8.49, 5.44], [0.23, 5.58, 8.87], [3.47, 1.71, 4.72], [5.95, 2.45, 3.12], [8.22, 3.84, 10.2], [3.9, 3.38, 1.26], [5.79, 10.75, 2.8]], "Ti": [[5.21, 10.0, 6.91], [1.98, 1.85, 7.04], [1.01, 8.32, 2.32], [10.1, 5.53, 5.66], [7.57, 4.52, 4.93], [5.73, 2.06, 6.99], [3.19, 0.01, 9.6], [5.12, 2.73, 9.71], [3.31, 9.36, 4.36], [0.34, 10.13, 7.51], [6.54, 8.42, 1.1], [9.46, 6.92, 11.14]]}}, "density": {"method": "The volume that VASP's r²SCAN+rVV10 gave after the learned potential's quench.", "known_error": "It was 4% from the measured density (root mean square) in 45 oxide glasses and dense films.", "g_per_cm3": 5.23}, "thermal_conductivity": {"method": "Calculated by the harmonic theory of Allen and Feldman, in r²SCAN+rVV10 without spin, by our plane-wave PAW DFT code. That relaxed the cell's atoms again at its volume, to 0.003 eV/Å, and found its force constants by perturbation theory, at 500 eV and Γ. They were interpolated to 4×4×4 wavevectors, with the long-ranged forces of the Born charges. A mode's diffusivity sums its couplings to the others by the heat flux, and we gave that sum's delta function a Gaussian's standard deviation of 1.1 meV, which is four spacings of the lower half of the modes. The modes have Bose–Einstein statistics, and the structure is frozen at every temperature. Anharmonicity, the long free paths of sound waves, any electrons' heat and a film's interfaces are left out.", "known_error": "It usually reads low, and it failed its check on films. For about 55 bulk oxide glasses at room temperature, it gave a median 0.8 of the measured value, and 0.65 to 1.1 for eight in ten. About a quarter of those were measured as diffusivities, which we multiplied by our own heat capacities. For 19 oxide and nitride films the median was 0.8 too, but that range was 0.5 to 1.6, and it predicted the changes between one laboratory's films no better than assuming none. In–Zn and In–Ga–Zn oxides read 0.45 to 0.75, and no oxide of Hf or Zr could be checked. Other temperatures are nearly unchecked, and the cold values can be much lower still, as Si₃N₄'s was at 100 K.", "at_300_k_w_per_m_k": 0.668, "along_x_y_and_z_at_300_k_w_per_m_k": [0.592, 0.673, 0.738], "by_temperature_w_per_m_k": {"100 K": 0.331, "150 K": 0.459, "200 K": 0.552, "250 K": 0.619, "300 K": 0.668, "400 K": 0.731, "500 K": 0.767, "600 K": 0.79}}, "dielectric_response": {"method": "Perturbation theory in r²SCAN+rVV10 by our DFT code, on a shifted 2×2×2 mesh, with the ions' part from the harmonic modes at Γ. One soft mode can dominate that part in a cell.", "known_error": "These weren't themselves checked against measurements. In 356 oxide cells both constants were a median 2% above those of a method in VASP, whose static constant erred by about 25% against measured oxides. That one was 1.6 to 1.8 times too high for five of nine films with much La or Zr, and only 0.4 to 0.6 of the four highest measured constants, those of Nb₂O₅, SrTa₂O₆, LaLuO₃ and a bismuth borate.", "electronic_dielectric_constant": 4.4, "static_dielectric_constant": 25.7, "mean_born_charges_e": {"Nb": 5.81, "O": -2.41, "Pb": 3.21, "Si": 3.65, "Ti": 4.93}}, "run_times": ["r²SCAN+rVV10 relaxation, perturbation theory with a field and Allen–Feldman sums in our DFT code (98 atoms): 595 s on 16 vCPUs (AMD EPYC)."]}